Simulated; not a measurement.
{"formula": "MoB2", "space_group": "R-3m", "property": "pair of antisites", "of": {"defect": "B and Mo on each other's sites", "ends_as": "another defect, in which an exchanged atom lies far from the site that it was given", "charge": 0}, "method": {"name": "r²SCAN supercell, relaxed in a fixed cell", "program": "dft", "known_error": "It wasn't checked against measurement; in seven tests a larger cell changed it by up to 0.34 eV, and may change it by more where the two atoms aren't neighbours or leave their sites."}, "notes": ["Two nearby atoms of unlike elements, from among B and Mo, were exchanged in a supercell of 96 atoms that repeats every 9.8 Å, and all atoms were relaxed in the fixed cell.", "An element's sites are numbered in the order in which the structure lists them."], "caution": "Some of these results are doubtful; see the notes after them.", "structure": {"cell": {"a": 3.014, "c": 20.861}, "sites": [["Mo", "6c", 0, 0, 0.0755], ["B", "6c", 0, 0, 0.1816], ["B", "6c", 0, 0, 0.3322]], "relaxed_in": "r²SCAN", "starting_structure": "a calculated one from the Materials Project"}, "values": {"energy_to_exchange_two_nearby_atoms_eV": 5.88}, "ground_state": {"method": "r²SCAN", "program": "dft", "energy_above_hull_meV_per_atom": 0, "magnetic_order": "none"}, "notes_on_the_results": {"notes": ["The cheapest pair that stays exchanged is B1–Mo (2.36 Å), whose exchange takes 5.88 eV.", "The exchanged B ends 1.2 Å from the site that it was given, so the energy is that of what the swap turns into, and not of a plain pair of antisites. The distances that shorten by 0.4 Å or more, to under 3.6 Å, are 2 B–Mo from 3.01 to 2.34 Å, 2 B–B from 2.36 to 1.77 Å, 1 B–Mo from 3.14 to 2.53 Å, 1 B–B from 2.21 to 1.80 Å, 2 Mo–Mo from 3.83 to 3.37 Å, 2 B–Mo from 3.63 to 2.91 Å and 7 more, which may include new bonds. Besides, 1 B and 1 Mo move by 0.8 to 1.2 Å.", "A learned potential (PET-OMat) gave DFT its first guesses, and found no other low minimum by pushing the atoms around this pair, leaving aside any in which it goes back. Also relaxed: B1–Mo (2.21 Å), 1.24 eV higher; B2–Mo (3.83 Å), 2.48 eV higher; B2–Mo (3.81 Å), 3.35 eV higher. B2–Mo (2.33 Å) and B2–Mo (2.36 Å) don't count, since in that potential one of the two atoms goes back to its own site."]}, "run_times": {"this_property": ["The learned potential PET-OMat, relaxations of a supercell with an antisite pair, 2 runs (96 atoms): 39 s (4 defect positions) and 48 s (2 defect positions) on 16 vCPUs (Intel Xeon).", "r²SCAN relaxation in a fixed cell, 6 runs (96 atoms, 3×3×3 k-mesh): from 2.6 min to 11 min (both of those: 4 steps) on 16 vCPUs, summing to 44 min.", "r²SCAN single point, 11 runs: from 19 s (6 atoms, 2,800 k-points) to 13 min (96 atoms, 175 k-points) on 16 vCPUs, summing to 49 min.", "r²SCAN single point (6 atoms, 432 k-points): 3 s on 4 vCPUs (Intel Xeon).", "Together these used 25 vCPU-hours.", "Its runs, timed or not, include those on the perfect crystal."]}}